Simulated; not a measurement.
{"formula": "Fr2LiCeBr6", "space_group": "Fm-3m", "property": "magnetic ordering temperature, exchange couplings and magnons", "method": {"name": "r²SCAN+U (U = 1 eV on Ce) fit to collinear orders' energies, with a classical Monte Carlo", "program": "The DFT code and UppASD 6.0.2", "known_error": "Our tests had too few crystals with such spins to give its error."}, "notes": ["These values belong to the calculated collinear order, which may well not be the real one, and another order would have others.", "The couplings are from the energies of collinear orders, with the relaxed crystal held. 8 runs were made, in cells of up to 40 atoms. The k-meshes have 9 to 18 points.", "The remaining notes are on the crystal's structure and ground state.", "Nearly all the compounds of Fr from which the hull is built are copies of like elements' compounds, so a missing competing phase is likelier than usual.", "In our tests on UO₂, CeO₂ and CeF₃, the gap in r²SCAN+U was about 1 to 3 eV too narrow (against the measured gaps in Chen and Kaltsoyannis, J. Phys. Chem. C 126, 11426, 2022; Lukens et al., Chemical Science, 2023; and Itoh et al., Journal of Luminescence, 2009).", "r²SCAN+U can choose the wrong magnetic order, or give one to a crystal that really has none."], "caution": "The crystal's structure or ground state is in some doubt; see the notes after the results.", "structure": {"cell": {"a": 11.332}, "sites": [["Fr", "8c", 0.25, 0.25, 0.25], ["Li", "4a", 0, 0, 0], ["Ce", "4b", 0.5, 0.5, 0.5], ["Br", "24e", 0.244, 0, 0]], "relaxed_in": "r²SCAN+U (U = 1 eV on Ce)", "starting_structure": "a guess, made by putting other elements into another crystal's structure, with its cell estimated from like compounds, by learned potentials and a fit to DFT's volumes"}, "values": {"curie_temperature_K": null}, "ground_state": {"method": "r²SCAN+U", "program": "dft", "energy_above_hull_meV_per_atom": 0, "magnetic_order": "ferromagnetic", "kind_of_order_is_decided_in_this_method": false}, "notes_on_the_results": {"notes": ["Because of the f moments of Ce, none of the figures below is given as a value.", "They are fitted to E = −Σ J e·e over pairs of unit vectors, so a positive J favours parallel spins. There is 1 coupling, out to 8.0 Å, which takes in those of longer bonds. The fit misses the energies by 0.00 meV per spin, where those energies span 0.05 meV per spin. The spins are Ce 1.0 μB, by the orders' net moments. Spin–orbit coupling is left out, and the functional describes the f moments of Ce badly, so what follows may be far from the truth. One of the orders lies 0.05 meV per spin below the calculated order.", "No coupling reaches 0.01 meV, so its spins are as good as free, and there are no values.", "The remaining notes are on the crystal's structure and ground state.", "The magnetic order is undecided, since the lowest states are too close to rank with confidence. The spins lie 8.0 Å or more apart and hardly couple, so they would be paramagnetic at all but the lowest temperatures."]}, "run_times": {"this_property": ["r²SCAN+U single point, 4 runs (20 atoms, spin-polarised): from 55 s to 90 s (both of those: 18 k-points) on 4 vCPUs (Intel Xeon), summing to 4.7 min.", "r²SCAN+U single point, 4 runs (40 atoms, 9 k-points, spin-polarised): 19 s to 1.8 min each on 16 vCPUs, summing to 3.8 min.", "Together these used 80 vCPU-minutes."]}}